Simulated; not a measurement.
{"formula": "(C6H4S4)(C6O2I4)", "space_group": "P-1", "property": "Bader charges", "method": {"name": "r²SCAN+rVV10, with Bader's analysis of the density", "program": "our DFT code", "known_error": "In our tests on over 100 crystals, our DFT code's and VASP's mean charges of an element differed by 0.01 e in the median, and by about 0.3 e at most, in perchlorates, where our DFT code's match a calculation with all the electrons."}, "notes": ["Sites are numbered by element in the order of the structure's list, and are given only where an element's atoms differ by 0.05 e or more.", "A Bader charge is not an oxidation state: in a salt it's usually smaller, and in an alloy it also counts how the atoms share the space.", "Our own script averages the atoms' charges, and gives any maximum of the density on a bond between two like atoms of a non-metal or metalloid to those atoms.", "The values leave out spin–orbit coupling.", "The remaining notes are on the crystal's structure and ground state.", "r²SCAN+rVV10 can choose the wrong magnetic order, or give one to a crystal that really has none."], "caution": "The crystal's structure or ground state is in some doubt; see the notes after the results.", "values": {"mean_charges_e": {"C": -0.04, "H": 0.15, "O": -1.19, "S": 0.38, "I": 0.17}, "charges_of_unlike_sites_e": {"C1": -0.24, "C2": -0.35, "C3": 1.0, "C4": -0.24, "C5": -0.2, "C6": -0.19, "S1": 0.34, "S2": 0.43, "I1": 0.14, "I2": 0.19}, "mean_basin_volumes_Å3": {"C": 10.0, "H": 5.3, "O": 16.6, "S": 23.5, "I": 41.4}}, "structure": {"cell": {"a": 6.862, "b": 7.511, "c": 9.739, "alpha": 110.7, "beta": 107.99, "gamma": 95.61}, "sites": [["C", "2i", 0.0365, 0.083, 0.1626], ["C", "2i", 0.0838, 0.5659, 0.0663], ["C", "2i", 0.1623, 0.0575, 0.9453], ["C", "2i", 0.1912, 0.1316, 0.1126], ["C", "2i", 0.3292, 0.7841, 0.3471], ["C", "2i", 0.4348, 0.8022, 0.2557], ["H", "2i", 0.3905, 0.8504, 0.4748], ["H", "2i", 0.4072, 0.1122, 0.7055], ["O", "2i", 0.2947, 0.114, 0.8979], ["S", "2i", 0.0812, 0.6322, 0.2545], ["S", "2i", 0.3104, 0.6711, 0.0549], ["I", "2i", 0.0661, 0.1944, 0.4003], ["I", "2i", 0.4874, 0.3111, 0.2652]], "relaxed_in": "r²SCAN+rVV10", "starting_structure": "a measured one from the Crystallography Open Database"}, "ground_state": {"method": "r²SCAN+rVV10", "program": "our DFT code", "energy_above_hull_meV_per_atom": 385, "magnetic_order": "ferrimagnetic"}, "notes_on_the_results": {"notes": ["The remaining notes are on the crystal's structure and ground state.", "Its volume ends 6% smaller than in the measured structure from which it began. The calculation leaves out thermal and zero-point expansion.", "In r²SCAN+rVV10, a gap as narrow as this crystal's is often half the real one, or less."]}, "run_times": {"this_property": ["Our DFT code, r²SCAN+rVV10 single point with Bader charges (26 atoms, 112 k-points, spin-polarised): 48 s on 16 vCPUs (AMD EPYC)."]}}